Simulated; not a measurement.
{"formula": "NbPt9Cu2", "space_group": "P4/mmm", "property": "optical response and colour of a metal", "method": {"name": "r²SCAN", "program": "dft", "known_error": "In our tests on 21 metals, its reflectance near 633 nm missed the measured one by 4 percentage points in the median, but by 19 to 28 in copper, TiN and AuAl₂, and in an earlier test by 38 in VN."}, "notes": ["The spectrum is that of independent particles, without local fields or spin–orbit coupling. The free electrons' damping isn't calculated, but taken as 0.1 eV. The transitions between bands are smeared by 0.1 eV, and their lifetimes, which would smooth peaks and dips, are left out.", "A reflectance is a flat surface's at normal incidence, and the colour is that of its mirror reflection in daylight. They and ε are means over polarisations. The film is free-standing and has that mean ε, and the sunlight is AM1.5G. The sphere is far smaller than the wavelength, and a value for a range is a mean over photon energy.", "The lowest plasmon is taken as the first energy at which ε₁ rises through zero with an ε₂ under 2, or under 5 if that zero is sharp."], "values": {"unscreened_plasma_energy_of_free_electrons_eV": 4.31, "least_unscreened_plasma_energy_over_polarisations_eV": 3.73, "polarisation_of_plasmon_and_onset": "across c", "lowest_plasmon_eV": null, "interband_onset_eV": null, "reflectance_percent": {"450 nm": 64, "550 nm": 69, "633 nm": 70, "650 nm": 70}, "permittivity_at_633_nm": {"ε1": -13, "ε2": 39}, "interband_ε2": {"0.5 eV": 100, "0.75 eV": 70, "1 eV": 52, "1.25 eV": 41, "1.5 eV": 43, "2 eV": 37, "3 eV": 15, "5 eV": 6.1}, "plasmonic_quality_−ε1/ε2_at_633_nm": 0.34, "colour_CIELAB": {"L*": 86, "a*": -1, "b*": 4, "C*": 4}, "sunlight_absorbed_by_an_opaque_piece_percent": 31, "daylight_through_a_10_nm_film_percent": 13, "width_of_hyperbolic_range_eV": 0.0, "absorption_of_a_small_sphere_in_water_um2_per_um3": {"400 to 700 nm": 11, "700 to 1350 nm": 3.1}, "mean_interband_ε2_from_800_to_2500_nm": 57}, "structure": {"cell": {"a": 3.913, "c": 11.627}, "sites": [["Nb", "1a", 0, 0, 0], ["Pt", "1c", 0.5, 0.5, 0], ["Pt", "2e", 0, 0.5, 0.5], ["Pt", "2h", 0.5, 0.5, 0.3347], ["Pt", "4i", 0, 0.5, 0.1686], ["Cu", "2g", 0, 0, 0.3396]], "relaxed_in": "r²SCAN", "starting_structure": "a calculated one from the Alexandria database"}, "ground_state": {"method": "r²SCAN", "program": "dft", "energy_above_hull_meV_per_atom": 23, "magnetic_order": "none"}, "notes_on_the_results": {"notes": ["The free electrons' plasma energy is 4.31 eV (4.6 across c and 3.7 along c). The plasmon is given for light polarised across c, where the crystal conducts best. That polarisation's ε₁ first rises through zero at 7.31 eV, but with an ε₂ of 4.2 that is too damped to count as a plasmon. With such a loss a zero counts only if its width is under a fifth of its energy, and this one's width is more than that energy. That polarisation has no plasmon up to 24 eV.", "For light polarised across c, the ε₂ of the transitions between bands is already over 1 at 0.3 eV, the lowest energy that is looked at, so no onset is given.", "At 633 nm, depending on the polarisation, it reflects 69% across c and 72% along c, a contrast of 3 points.", "The absorption of a small sphere of it in water has no strong, clear peak between 0.5 and 5 eV, but rises to 86 μm² per μm³ by 5 eV. The sphere's plasmon needs ε₁ near −3.5 and a small ε₂.", "From 1.29 eV to 1.76 eV, ε₁ is negative for one polarisation and positive for another, and that is the widest of several such stretches. But to count as hyperbolic it has to be larger in size than ε₂ in both, and no such range is 0.05 eV wide. Within that stretch it comes nearest at 1.66 eV, where ε is −4.9 + 44i across c and 5.2 + 49i along c."]}, "run_times": {"this_property": ["r²SCAN single point with independent-particle optics (12 atoms, 324 k-points, 162-point k-mesh for the optics, 214 bands, k·p interpolation between the k-points): 5.1 min on 4 vCPUs (Intel Xeon)."]}}